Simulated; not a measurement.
{"material": "amorphous Ta₀.₆Ge₀.₄O₂.₃ on Ge₇Sn", "family": "amorphous insulators on silicon, germanium and other cubic channels", "design": {"channel": "Ge7Sn", "host": "Ta", "guest": "Ge", "share": 0.4, "nitrogen": 0}, "what": "one periodic stack of amorphous Ta₀.₆Ge₀.₄O₂.₃ and Ge₇Sn(001), with two interfaces", "formula": "Sn12Ta24Ge92O108", "method": "A stack is periodic, with two abrupt interfaces on Ge₇Sn(001), and has no native oxide, interlayer, hydrogen or fixed charge. The insulator has just enough extra anions to take the electrons of the faces' cut bonds. The channel is an unstrained, ordered cell of eight atoms, and not a random alloy. The insulator was melted and quenched between the faces by the learned potential PET-MAD, with every mass set to 25 u, under restraints that keep the channel whole, its back bonds free of anions, the anions apart and the film unpolarised. Then r²SCAN relaxed it for up to about eight steps at one k-point, with the channel's inner planes held, and lined up the two sides by the potentials at their atoms. The insulator's edges are medians over 6 cells of the glass alone, which PET-MAD quenched and r²SCAN relaxed. They are from PBE0 with 1/ε∞ of exact exchange, in one snapshot of PET-MAD's zero-point and 300 K vibrations. The channel's edges are HSE06's at r²SCAN's lattice, with the valence edge raised as spin–orbit coupling raises r²SCAN's. The code is our DFT code, but for the channel's lattice and spin–orbit shift and the glass's ε∞, which are VASP's.", "check_against_measurements": {"summary": "This method failed its check, against internal photoemission from one group on 12 channels and photoemission from seven groups on silicon. Between channels, a change in the insulator's conduction edge over the channel's valence edge was 0.68 eV off (root mean square), where 0.5 was allowed and predicting no change gives 0.70. A change of insulator was 0.69 eV off for electrons, against 0.64, and 0.87 for holes, against 0.92. Without silica, both were about twice as far off as predicting no change. Against internal photoemission, the conduction edges of insulators other than silica lay 0.5 eV too low on silicon, on average, and 0.5 eV too high on germanium. Barriers for holes were 0.7 eV too high on average, and Al₂O₃'s and HfO₂'s on silicon 0.9 to 2.3 eV too high. Nine of the alloy channels weren't compared, SiGe among them. The channel's gap, which the barrier for electrons subtracts, is unchecked, as are the density, the permittivity and the bonds.", "properties": {}}, "caveats": ["The potential feels no long-range field, and it sets where the ions near the interface end up, and so the interface's dipole. Melting eight pairs again in r²SCAN moved their mean barriers by up to 0.7 eV, and the standard errors leave that out.", "A stack has a gap if r²SCAN gives it over 0.3 eV at its one k-point. The others are averaged in, and the mean is unsound if they are the majority.", "By our own rule, a cell is partly crystallised if its cations' strongest Bragg peak is over half a perfect crystal's. Glassy ones have 0.15 to 0.4 of it, and some lie between.", "The hybrid's gaps of these glasses can miss those of real films by about 2 eV either way. Silica's is 9.9 eV against a measured 8.9 (Afanas'ev and Stesmans, 2000)."], "caution": "Some of these results are doubtful; see the notes after them.", "this_stack": {"electron_barrier_ev": 2.087, "hole_barrier_ev": 4.152, "r2scan_gap_at_one_k_point_ev": 0.435}, "mean_of_all_stacks": {"electron_barrier_ev": 2.188, "hole_barrier_ev": 4.051, "percent_with_a_gap": 90.0}, "partly_crystallised": false, "strongest_bragg_peak_of_the_cations": 0.234, "mean_atom_of_the_channel_faces": {"bonds_to_insulator_anions": 2.125, "bonds_to_insulator_cations": 0.0, "bonds_along_the_face": 0.0, "share_with_under_four_bonds": 0.0}, "largest_force_left_ev_angstrom": 0.097, "quench_ps": 14.7, "structure_from_learned_potential": {"lattice_angstrom": [[11.592, 0.0, 0.0], [0.0, 11.592, 0.0], [0.0, 0.0, 32.699]], "sites_fractional": [["Ge", 0.0301, 0.013, 0.4404], ["Ge", 0.2316, 0.2269, 0.4598], ["Ge", 0.992, 0.4764, 0.4512], ["Ge", 0.276, 0.7918, 0.448], ["Ge", 0.4808, 0.993, 0.441], ["Ge", 0.7747, 0.2884, 0.4429], ["Ge", 0.5465, 0.527, 0.4517], ["Ge", 0.7222, 0.7584, 0.45], ["Ge", 0.1298, 0.3656, 0.4065], ["Sn", 0.3656, 0.1455, 0.3995], ["Ge", 0.1361, 0.8777, 0.3977], ["Sn", 0.3764, 0.6203, 0.4081], ["Ge", 0.6376, 0.3947, 0.3992], ["Sn", 0.8738, 0.1262, 0.4], ["Ge", 0.617, 0.876, 0.3989], ["Sn", 0.8815, 0.6388, 0.4082], ["Ge", 0.0063, 0.2554, 0.3559], ["Ge", 0.2521, 0.0016, 0.3531], ["Ge", 0.0076, 0.7549, 0.3565], ["Ge", 0.2471, 0.4937, 0.3592], ["Ge", 0.5119, 0.2636, 0.3561], ["Ge", 0.7438, 0.9946, 0.3552], ["Ge", 0.4975, 0.7477, 0.356], ["Ge", 0.7596, 0.5116, 0.3553], ["Ge", 0.125, 0.125, 0.3117], ["Ge", 0.375, 0.375, 0.3117], ["Ge", 0.125, 0.625, 0.3117], ["Ge", 0.375, 0.875, 0.3117], ["Ge", 0.625, 0.125, 0.3117], ["Ge", 0.875, 0.375, 0.3117], ["Ge", 0.625, 0.625, 0.3117], ["Ge", 0.875, 0.875, 0.3117], ["Ge", 0.0041, 0.9959, 0.2688], ["Ge", 0.2459, 0.2541, 0.2688], ["Ge", 0.0041, 0.4959, 0.2688], ["Ge", 0.2459, 0.7541, 0.2688], ["Ge", 0.5041, 0.9959, 0.2688], ["Ge", 0.7459, 0.2541, 0.2688], ["Ge", 0.5041, 0.4959, 0.2688], ["Ge", 0.7459, 0.7541, 0.2688], ["Ge", 0.125, 0.375, 0.223], ["Sn", 0.375, 0.125, 0.223], ["Ge", 0.125, 0.875, 0.223], ["Sn", 0.375, 0.625, 0.223], ["Ge", 0.625, 0.375, 0.223], ["Sn", 0.875, 0.125, 0.223], ["Ge", 0.625, 0.875, 0.223], ["Sn", 0.875, 0.625, 0.223], ["Ge", 0.0041, 0.2541, 0.1773], ["Ge", 0.2459, 0.9959, 0.1773], ["Ge", 0.0041, 0.7541, 0.1773], ["Ge", 0.2459, 0.4959, 0.1773], ["Ge", 0.5041, 0.2541, 0.1773], ["Ge", 0.7459, 0.9959, 0.1773], ["Ge", 0.5041, 0.7541, 0.1773], ["Ge", 0.7459, 0.4959, 0.1773], ["Ge", 0.125, 0.125, 0.1344], ["Ge", 0.375, 0.375, 0.1344], ["Ge", 0.125, 0.625, 0.1344], ["Ge", 0.375, 0.875, 0.1344], ["Ge", 0.625, 0.125, 0.1344], ["Ge", 0.875, 0.375, 0.1344], ["Ge", 0.625, 0.625, 0.1344], ["Ge", 0.875, 0.875, 0.1344], ["Ge", 0.0036, 0.9998, 0.0928], ["Ge", 0.244, 0.2494, 0.0905], ["Ge", 0.0042, 0.4967, 0.0891], ["Ge", 0.2453, 0.7534, 0.0913], ["Ge", 0.5058, 0.9963, 0.0907], ["Ge", 0.7431, 0.2565, 0.0925], ["Ge", 0.4979, 0.5061, 0.0917], ["Ge", 0.751, 0.7437, 0.0881], ["Ge", 0.1095, 0.3567, 0.0447], ["Sn", 0.3806, 0.1272, 0.0441], ["Ge", 0.1268, 0.8811, 0.0485], ["Sn", 0.3578, 0.6164, 0.0427], ["Ge", 0.6272, 0.3893, 0.0501], ["Sn", 0.8433, 0.0963, 0.0494], ["Ge", 0.6179, 0.8645, 0.0455], ["Sn", 0.8833, 0.6187, 0.0368], ["Ge", 0.9595, 0.239, 0.0037], ["Ge", 0.265, 0.979, 0.0007], ["Ge", 0.9982, 0.7882, 0.9993], ["Ge", 0.2549, 0.4501, 0.0005], ["Ge", 0.4929, 0.2881, 0.0058], ["Ge", 0.7486, 0.9315, 0.9911], ["Ge", 0.4674, 0.7679, 0.9977], ["Ge", 0.7652, 0.4586, 0.9952], ["O", 0.3811, 0.3747, 0.984], ["O", 0.2066, 0.8606, 0.8886], ["Ge", 0.6278, 0.9403, 0.7788], ["Ta", 0.8449, 0.9549, 0.5242], ["Ge", 0.2371, 0.8241, 0.5454], ["O", 0.7193, 0.0577, 0.5361], ["O", 0.5289, 0.0519, 0.4877], ["Ge", 0.4398, 0.3484, 0.5148], ["O", 0.6535, 0.991, 0.7294], ["Ge", 0.3969, 0.7849, 0.7992], ["O", 0.447, 0.1115, 0.7447], ["O", 0.5228, 0.8316, 0.7744], ["O", 0.0118, 0.9406, 0.6218], ["Ta", 0.6274, 0.8867, 0.6807], ["O", 0.5307, 0.5102, 0.8876], ["O", 0.9813, 0.9787, 0.8978], ["O", 0.6415, 0.259, 0.7795], ["O", 0.3139, 0.0736, 0.8673], ["Ge", 0.1974, 0.1481, 0.8439], ["O", 0.2806, 0.3846, 0.6642], ["Ge", 0.7442, 0.7929, 0.9081], ["O", 0.588, 0.2507, 0.9664], ["Ta", 0.7752, 0.3608, 0.7907], ["O", 0.1362, 0.1532, 0.5941], ["Ge", 0.3965, 0.4749, 0.655], ["O", 0.4864, 0.7114, 0.947], ["O", 0.4615, 0.3597, 0.7369], ["O", 0.713, 0.5211, 0.9501], ["O", 0.6591, 0.5267, 0.683], ["O", 0.2457, 0.1899, 0.7016], ["O", 0.1488, 0.9436, 0.5487], ["O", 0.5247, 0.2386, 0.5437], ["O", 0.921, 0.383, 0.8204], ["O", 0.2442, 0.4489, 0.7436], ["O", 0.3321, 0.3652, 0.8937], ["O", 0.1632, 0.6016, 0.6529], ["O", 0.776, 0.707, 0.6061], ["O", 0.3702, 0.5633, 0.6129], ["Ge", 0.2996, 0.9619, 0.9083], ["O", 0.3499, 0.2379, 0.6006], ["Ge", 0.6176, 0.1466, 0.5133], ["O", 0.7793, 0.4714, 0.7512], ["O", 0.636, 0.6423, 0.4689], ["O", 0.7058, 0.3411, 0.9026], ["Ta", 0.5019, 0.0829, 0.8657], ["O", 0.9509, 0.7151, 0.657], ["O", 0.3805, 0.289, 0.4701], ["Ta", 0.6826, 0.3875, 0.6484], ["O", 0.3714, 0.8679, 0.5657], ["O", 0.3299, 0.393, 0.5467], ["O", 0.1337, 0.0668, 0.8046], ["O", 0.8461, 0.4691, 0.642], ["O", 0.2214, 0.7615, 0.4973], ["O", 0.7474, 0.9207, 0.8791], ["O", 0.1042, 0.1862, 0.8829], ["Ta", 0.9905, 0.5161, 0.8477], ["O", 0.5116, 0.0498, 0.6015], ["O", 0.0789, 0.7843, 0.9533], ["O", 0.6749, 0.2927, 0.6961], ["O", 0.7424, 0.069, 0.9688], ["O", 0.9538, 0.9457, 0.4809], ["Ta", 0.8875, 0.8313, 0.6249], ["O", 0.3134, 0.023, 0.6422], ["O", 0.5624, 0.5733, 0.7641], ["O", 0.8998, 0.907, 0.9937], ["O", 0.0663, 0.7871, 0.7523], ["O", 0.5109, 0.3835, 0.642], ["Ge", 0.0018, 0.1214, 0.9151], ["O", 0.6668, 0.4802, 0.5961], ["O", 0.8896, 0.7608, 0.909], ["Ge", 0.965, 0.673, 0.7539], ["O", 0.3264, 0.7876, 0.6428], ["O", 0.0946, 0.3873, 0.5721], ["Ta", 0.1795, 0.3399, 0.7077], ["Ta", 0.0129, 0.5496, 0.659], ["O", 0.1456, 0.095, 0.459], ["Ta", 0.5024, 0.2034, 0.6149], ["Ge", 0.2644, 0.6682, 0.6204], ["Ta", 0.1443, 0.9225, 0.7674], ["O", 0.3853, 0.8901, 0.4627], ["O", 0.6348, 0.7491, 0.7063], ["O", 0.9937, 0.6039, 0.8], ["Ge", 0.0136, 0.4948, 0.5481], ["O", 0.8664, 0.1815, 0.9085], ["O", 0.7803, 0.912, 0.657], ["Ta", 0.2164, 0.2785, 0.5671], ["O", 0.886, 0.3723, 0.4663], ["Ge", 0.2342, 0.476, 0.9043], ["Ta", 0.8701, 0.9566, 0.8422], ["Ta", 0.7001, 0.4962, 0.8899], ["Ta", 0.6862, 0.6038, 0.7313], ["O", 0.0553, 0.3933, 0.6746], ["Ta", 0.9868, 0.1544, 0.7732], ["O", 0.2398, 0.9616, 0.7254], ["O", 0.0869, 0.2651, 0.7521], ["O", 0.6881, 0.2517, 0.4852], ["O", 0.8342, 0.319, 0.9784], ["O", 0.2036, 0.223, 0.515], ["O", 0.0071, 0.0156, 0.7462], ["O", 0.9905, 0.8546, 0.8347], ["O", 0.6923, 0.8264, 0.9566], ["O", 0.4004, 0.4551, 0.8118], ["O", 0.9973, 0.5737, 0.7158], ["O", 0.5301, 0.4612, 0.5004], ["O", 0.2535, 0.2665, 0.8191], ["O", 0.1904, 0.7075, 0.5762], ["O", 0.3144, 0.6036, 0.8977], ["O", 0.361, 0.8702, 0.982], ["Ge", 0.369, 0.3402, 0.8425], ["O", 0.9147, 0.1049, 0.8256], ["O", 0.2732, 0.8731, 0.8002], ["O", 0.482, 0.174, 0.673], ["O", 0.4423, 0.7564, 0.8495], ["O", 0.8536, 0.2316, 0.7603], ["O", 0.8612, 0.4989, 0.5412], ["O", 0.8633, 0.5356, 0.8814], ["O", 0.63, 0.1188, 0.8958], ["O", 0.1217, 0.4422, 0.8703], ["O", 0.1798, 0.4775, 0.9539], ["O", 0.3461, 0.6634, 0.7742], ["O", 0.4756, 0.2343, 0.8482], ["Ta", 0.0479, 0.8002, 0.8956], ["O", 0.7672, 0.9193, 0.7983], ["O", 0.6641, 0.2513, 0.6157], ["Ta", 0.3959, 0.5164, 0.7557], ["O", 0.0402, 0.166, 0.9649], ["O", 0.7004, 0.4467, 0.8323], ["Ta", 0.8043, 0.5564, 0.5922], ["O", 0.5689, 0.8408, 0.6283], ["O", 0.7495, 0.8446, 0.493], ["O", 0.4696, 0.9409, 0.6847], ["O", 0.5592, 0.0196, 0.8187], ["O", 0.9441, 0.0673, 0.5515], ["Ta", 0.5527, 0.2347, 0.7318], ["Ge", 0.0629, 0.0283, 0.5808], ["O", 0.657, 0.6825, 0.8877], ["O", 0.0695, 0.6553, 0.8749], ["O", 0.414, 0.5584, 0.6988], ["O", 0.2318, 0.0294, 0.9498], ["Ta", 0.4194, 0.9094, 0.6195], ["O", 0.8181, 0.6999, 0.7497], ["O", 0.4513, 0.9616, 0.9044], ["Ta", 0.4685, 0.6562, 0.8942], ["Ta", 0.7203, 0.2037, 0.9348], ["Ta", 0.3505, 0.0661, 0.697], ["O", 0.0657, 0.5161, 0.4985], ["O", 0.8795, 0.8512, 0.5653], ["O", 0.9897, 0.5753, 0.5955]]}, "structure_after_r2scan": {"lattice_angstrom": [[11.592, 0.0, 0.0], [0.0, 11.592, 0.0], [0.0, 0.0, 32.699]], "sites_fractional": [["Ge", 0.0289, 0.0137, 0.4376], ["Ge", 0.2326, 0.2273, 0.4536], ["Ge", 0.9842, 0.4748, 0.4484], ["Ge", 0.2724, 0.7905, 0.4442], ["Ge", 0.4791, 0.9881, 0.4382], ["Ge", 0.7686, 0.2877, 0.4401], ["Ge", 0.5435, 0.5254, 0.4493], ["Ge", 0.7187, 0.7561, 0.4464], ["Ge", 0.1244, 0.3674, 0.4063], ["Sn", 0.3677, 0.141, 0.3981], ["Ge", 0.1334, 0.8781, 0.3958], ["Sn", 0.373, 0.6184, 0.4071], ["Ge", 0.6349, 0.395, 0.3975], ["Sn", 0.8711, 0.1257, 0.3995], ["Ge", 0.6161, 0.8752, 0.3971], ["Sn", 0.8796, 0.6397, 0.407], ["Ge", 0.0049, 0.2554, 0.3553], ["Ge", 0.2514, 0.0013, 0.3519], ["Ge", 0.0071, 0.754, 0.3548], ["Ge", 0.2442, 0.4915, 0.358], ["Ge", 0.5108, 0.262, 0.3549], ["Ge", 0.7437, 0.9938, 0.354], ["Ge", 0.4961, 0.7465, 0.355], ["Ge", 0.7584, 0.511, 0.3541], ["Ge", 0.125, 0.125, 0.3117], ["Ge", 0.375, 0.375, 0.3117], ["Ge", 0.125, 0.625, 0.3117], ["Ge", 0.375, 0.875, 0.3117], ["Ge", 0.625, 0.125, 0.3117], ["Ge", 0.875, 0.375, 0.3117], ["Ge", 0.625, 0.625, 0.3117], ["Ge", 0.875, 0.875, 0.3117], ["Ge", 0.0041, 0.9959, 0.2688], ["Ge", 0.2459, 0.2541, 0.2688], ["Ge", 0.0041, 0.4959, 0.2688], ["Ge", 0.2459, 0.7541, 0.2688], ["Ge", 0.5041, 0.9959, 0.2688], ["Ge", 0.7459, 0.2541, 0.2688], ["Ge", 0.5041, 0.4959, 0.2688], ["Ge", 0.7459, 0.7541, 0.2688], ["Ge", 0.125, 0.375, 0.223], ["Sn", 0.375, 0.125, 0.223], ["Ge", 0.125, 0.875, 0.223], ["Sn", 0.375, 0.625, 0.223], ["Ge", 0.625, 0.375, 0.223], ["Sn", 0.875, 0.125, 0.223], ["Ge", 0.625, 0.875, 0.223], ["Sn", 0.875, 0.625, 0.223], ["Ge", 0.0041, 0.2541, 0.1773], ["Ge", 0.2459, 0.9959, 0.1773], ["Ge", 0.0041, 0.7541, 0.1773], ["Ge", 0.2459, 0.4959, 0.1773], ["Ge", 0.5041, 0.2541, 0.1773], ["Ge", 0.7459, 0.9959, 0.1773], ["Ge", 0.5041, 0.7541, 0.1773], ["Ge", 0.7459, 0.4959, 0.1773], ["Ge", 0.125, 0.125, 0.1344], ["Ge", 0.375, 0.375, 0.1344], ["Ge", 0.125, 0.625, 0.1344], ["Ge", 0.375, 0.875, 0.1344], ["Ge", 0.625, 0.125, 0.1344], ["Ge", 0.875, 0.375, 0.1344], ["Ge", 0.625, 0.625, 0.1344], ["Ge", 0.875, 0.875, 0.1344], ["Ge", 0.002, 0.0019, 0.0926], ["Ge", 0.2431, 0.2487, 0.0907], ["Ge", 0.0055, 0.4948, 0.0894], ["Ge", 0.2451, 0.7528, 0.0911], ["Ge", 0.5058, 0.9949, 0.091], ["Ge", 0.7445, 0.2557, 0.0927], ["Ge", 0.498, 0.5057, 0.0915], ["Ge", 0.7482, 0.743, 0.088], ["Ge", 0.1053, 0.3519, 0.0444], ["Sn", 0.3768, 0.1223, 0.0441], ["Ge", 0.1228, 0.8793, 0.0485], ["Sn", 0.3552, 0.6134, 0.0417], ["Ge", 0.6235, 0.3838, 0.05], ["Sn", 0.8373, 0.0924, 0.0499], ["Ge", 0.613, 0.8606, 0.045], ["Sn", 0.8802, 0.613, 0.0367], ["Ge", 0.9516, 0.2324, 0.0037], ["Ge", 0.261, 0.9745, 0.0007], ["Ge", 0.9937, 0.7839, 0.0001], ["Ge", 0.2519, 0.4453, 0.0012], ["Ge", 0.4881, 0.2833, 0.0064], ["Ge", 0.7465, 0.9309, 0.9934], ["Ge", 0.4623, 0.765, 0.997], ["Ge", 0.7596, 0.4527, 0.9952], ["O", 0.3771, 0.3696, 0.9838], ["O", 0.1966, 0.8575, 0.8885], ["Ge", 0.62, 0.9358, 0.7774], ["Ta", 0.8399, 0.9544, 0.5205], ["Ge", 0.2305, 0.8204, 0.5419], ["O", 0.7174, 0.0617, 0.5302], ["O", 0.52, 0.0504, 0.4857], ["Ge", 0.4348, 0.3514, 0.5123], ["O", 0.6442, 0.9875, 0.7279], ["Ge", 0.3909, 0.7814, 0.7985], ["O", 0.4382, 0.1119, 0.7418], ["O", 0.5156, 0.8263, 0.7723], ["O", 0.0019, 0.9414, 0.6199], ["Ta", 0.6188, 0.8832, 0.6787], ["O", 0.526, 0.5056, 0.8856], ["O", 0.9725, 0.9727, 0.8973], ["O", 0.6368, 0.2536, 0.7771], ["O", 0.306, 0.0678, 0.8678], ["Ge", 0.1903, 0.142, 0.8443], ["O", 0.2726, 0.3837, 0.6625], ["Ge", 0.7352, 0.7912, 0.9098], ["O", 0.5811, 0.2475, 0.9656], ["Ta", 0.77, 0.3572, 0.7899], ["O", 0.1315, 0.1504, 0.5898], ["Ge", 0.3891, 0.4736, 0.6541], ["O", 0.4795, 0.7036, 0.9466], ["O", 0.46, 0.359, 0.7344], ["O", 0.7114, 0.5165, 0.9491], ["O", 0.6531, 0.5225, 0.6828], ["O", 0.2354, 0.1884, 0.6982], ["O", 0.1383, 0.9362, 0.547], ["O", 0.5187, 0.2386, 0.5414], ["O", 0.9172, 0.3766, 0.8184], ["O", 0.2391, 0.4453, 0.7419], ["O", 0.3262, 0.3581, 0.8927], ["O", 0.1548, 0.5985, 0.649], ["O", 0.7672, 0.7054, 0.6027], ["O", 0.3668, 0.563, 0.6119], ["Ge", 0.2924, 0.9556, 0.9089], ["O", 0.343, 0.2367, 0.597], ["Ge", 0.6097, 0.1479, 0.5094], ["O", 0.7745, 0.4684, 0.7505], ["O", 0.6345, 0.6399, 0.4656], ["O", 0.6986, 0.3367, 0.9015], ["Ta", 0.4954, 0.0752, 0.8651], ["O", 0.9429, 0.7147, 0.6527], ["O", 0.3805, 0.2929, 0.4671], ["Ta", 0.6749, 0.3859, 0.6463], ["O", 0.3629, 0.8656, 0.5635], ["O", 0.3235, 0.3938, 0.5442], ["O", 0.1288, 0.0617, 0.804], ["O", 0.8372, 0.468, 0.6389], ["O", 0.2138, 0.7629, 0.4935], ["O", 0.7366, 0.9149, 0.8783], ["O", 0.0942, 0.1798, 0.882], ["Ta", 0.9872, 0.512, 0.8464], ["O", 0.5031, 0.0475, 0.5988], ["O", 0.0724, 0.7729, 0.9532], ["O", 0.6695, 0.2865, 0.6931], ["O", 0.7365, 0.0624, 0.9658], ["O", 0.9518, 0.9487, 0.4789], ["Ta", 0.8775, 0.8323, 0.6215], ["O", 0.3045, 0.0218, 0.6394], ["O", 0.5561, 0.571, 0.7631], ["O", 0.8959, 0.8974, 0.9884], ["O", 0.0589, 0.7879, 0.752], ["O", 0.5035, 0.3821, 0.6408], ["Ge", 0.991, 0.1162, 0.9145], ["O", 0.6569, 0.4803, 0.5948], ["O", 0.8801, 0.7553, 0.9088], ["Ge", 0.9593, 0.6723, 0.7533], ["O", 0.3136, 0.7871, 0.6402], ["O", 0.0855, 0.3839, 0.5683], ["Ta", 0.1702, 0.3389, 0.7062], ["Ta", 0.0038, 0.5501, 0.6562], ["O", 0.1494, 0.0911, 0.4544], ["Ta", 0.4944, 0.2017, 0.6112], ["Ge", 0.2576, 0.6654, 0.6173], ["Ta", 0.1404, 0.9229, 0.7655], ["O", 0.3862, 0.8821, 0.4593], ["O", 0.6308, 0.7453, 0.7041], ["O", 0.9926, 0.5956, 0.7974], ["Ge", 0.0043, 0.492, 0.5449], ["O", 0.8574, 0.178, 0.906], ["O", 0.7679, 0.9117, 0.6535], ["Ta", 0.2094, 0.2774, 0.5623], ["O", 0.8824, 0.3674, 0.4638], ["Ge", 0.2305, 0.47, 0.9043], ["Ta", 0.8604, 0.9511, 0.8418], ["Ta", 0.6944, 0.491, 0.89], ["Ta", 0.6808, 0.6009, 0.7307], ["O", 0.0468, 0.3948, 0.6733], ["Ta", 0.9801, 0.1528, 0.7727], ["O", 0.2352, 0.9596, 0.723], ["O", 0.0799, 0.2641, 0.7506], ["O", 0.6716, 0.2567, 0.4806], ["O", 0.8253, 0.3124, 0.9775], ["O", 0.1993, 0.2266, 0.51], ["O", 0.0045, 0.0178, 0.7441], ["O", 0.9777, 0.8477, 0.8345], ["O", 0.6842, 0.8265, 0.9579], ["O", 0.3939, 0.4455, 0.8098], ["O", 0.9901, 0.5798, 0.7128], ["O", 0.5237, 0.4666, 0.4993], ["O", 0.2452, 0.26, 0.8187], ["O", 0.1887, 0.6993, 0.5717], ["O", 0.3109, 0.5964, 0.8958], ["O", 0.3558, 0.8669, 0.98], ["Ge", 0.3626, 0.3325, 0.8416], ["O", 0.907, 0.0986, 0.8243], ["O", 0.2686, 0.8709, 0.7984], ["O", 0.4735, 0.1717, 0.6698], ["O", 0.4372, 0.7524, 0.8483], ["O", 0.8476, 0.2262, 0.7581], ["O", 0.8518, 0.4955, 0.5379], ["O", 0.8568, 0.5308, 0.8783], ["O", 0.6209, 0.1158, 0.8953], ["O", 0.1171, 0.4389, 0.8701], ["O", 0.178, 0.4719, 0.9539], ["O", 0.3405, 0.6586, 0.7739], ["O", 0.4675, 0.2258, 0.8467], ["Ta", 0.0382, 0.7948, 0.8967], ["O", 0.7594, 0.9151, 0.7968], ["O", 0.6558, 0.2512, 0.613], ["Ta", 0.3902, 0.5123, 0.7548], ["O", 0.0303, 0.1609, 0.9638], ["O", 0.6953, 0.4402, 0.8311], ["Ta", 0.7945, 0.555, 0.5887], ["O", 0.5584, 0.8356, 0.6265], ["O", 0.7476, 0.8437, 0.4892], ["O", 0.4608, 0.9393, 0.6819], ["O", 0.5511, 0.014, 0.8171], ["O", 0.9362, 0.0664, 0.55], ["Ta", 0.5482, 0.2314, 0.7295], ["Ge", 0.0555, 0.0259, 0.5784], ["O", 0.6511, 0.6792, 0.8882], ["O", 0.0598, 0.6521, 0.8734], ["O", 0.4068, 0.5566, 0.6979], ["O", 0.2269, 0.0268, 0.9499], ["Ta", 0.4106, 0.9068, 0.6174], ["O", 0.8117, 0.697, 0.7503], ["O", 0.4436, 0.9527, 0.903], ["Ta", 0.4648, 0.6524, 0.8934], ["Ta", 0.7133, 0.1988, 0.935], ["Ta", 0.3424, 0.0668, 0.694], ["O", 0.0573, 0.5163, 0.496], ["O", 0.8726, 0.8499, 0.5625], ["O", 0.9803, 0.571, 0.5927]]}, "definitions": "The barrier for holes is the channel's valence edge less the insulator's, and that for electrons is the insulator's conduction edge less the channel's. By our own rule, the glass's valence edge passes over one filled level for every 20 anions, which in oxides usually puts it 0.2 to 0.7 eV under the highest, and with nitrogen can put it further. Its conduction edge passes over up to as many empty levels that are spread over fewer than ten atoms.", "notes_on_the_results": {"caveats": ["The channel has next to no gap in this calculation, and any that the real one has would lower the barrier for electrons."]}, "run_times": ["r²SCAN and HSE06 on the channel's crystal in our DFT code (8 atoms): 55 s on 16 vCPUs (Intel Xeon).", "melt, quench and vibrations of the glass with PET-MAD, 6 runs (99 atoms): 1,919 to 2,270 s each on 4 vCPUs (AMD EPYC).", "r²SCAN relaxation of the glass in our DFT code, 6 runs (99 atoms): 188 to 647 s each on 16 vCPUs (AMD EPYC, Intel Xeon).", "levels of the glass in our DFT code, once with HSE06 and twice with dielectric-dependent PBE0, 6 runs (99 atoms): 262 to 554 s each on 16 vCPUs (AMD EPYC, Intel Xeon).", "melt and quench of the insulator on the channel with PET-MAD, 10 runs (236 atoms): 943 to 2,029 s each on 16 vCPUs (AMD EPYC).", "r²SCAN relaxation of the stack in our DFT code, 10 runs (236 atoms): 318 to 1,312 s each on 16 vCPUs (AMD EPYC, Intel Xeon)."]}